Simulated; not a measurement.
{"formula": "BaRh3BAs", "space_group": "Cmcm", "property": "electric field gradients and quadrupole couplings", "method": {"name": "r²SCAN", "program": "dft", "known_error": "In our tests on 74 crystals, 83 quadrupole couplings of various elements lay typically 10% from the measured ones, and within 25% four times in five, though small ones can be far off."}, "notes": ["The gradients are for atoms at rest. Vzz is the tensor's principal value of largest size. A coupling is the size of eQVzz/h, for the isotope's tabulated quadrupole moment Q (Stone, IAEA, INDC(NDS)-0833, 2021). A site's number counts its element's sites in the structure's order."], "caution": "Some of these results are doubtful; see the notes after them.", "values": {"sites": {"Ba": {"Vzz_1e21_V_per_m2": -4.1, "asymmetry": 0.42, "isotope": "137Ba", "quadrupole_coupling_size_MHz": 23.4, "highest_NQR_line_MHz": 12.0}, "Rh1": {"Vzz_1e21_V_per_m2": -13.4, "asymmetry": 0.13}, "Rh2": {"Vzz_1e21_V_per_m2": -3.85, "asymmetry": 0.33}, "B": {"Vzz_1e21_V_per_m2": 0.14, "asymmetry": 0.07, "isotope": "11B", "quadrupole_coupling_size_MHz": 0.135, "highest_NQR_line_MHz": 0.067}, "As": {"Vzz_1e21_V_per_m2": -13.4, "asymmetry": 0.01, "Vzz_axis": "along b (towards a neighbouring Rh)", "isotope": "75As", "quadrupole_coupling_size_MHz": 101, "highest_NQR_line_MHz": 50.3}}}, "structure": {"cell": {"a": 5.848, "b": 12.547, "c": 5.83}, "sites": [["Ba", "4c", 0, 0.2491, 0.25], ["Rh", "4c", 0, 0.6995, 0.25], ["Rh", "8e", 0.2572, 0, 0], ["B", "4c", 0, 0.538, 0.25], ["As", "4c", 0, 0.8941, 0.25]], "relaxed_in": "r²SCAN", "starting_structure": "a calculated one from the Alexandria database"}, "ground_state": {"method": "r²SCAN", "program": "dft", "energy_above_hull_meV_per_atom": 82, "magnetic_order": "none"}, "notes_on_the_results": {"notes": ["By Löwdin's projections, As's p orbital along the axis of Vzz holds 1.25 electrons, and the two across it 1.09 each on average. These counts move charge from anions to cations, so they compare only between sites with like neighbours, and to about 0.03 electron. In our tests an imbalance of under 0.2 electron followed the gradient poorly.", "At Ba, Rh1, Rh2 and B, a coarser mesh of k-points may change the gradient by up to a quarter, or by 0.04 × 10²¹ V/m² where it is small."]}, "run_times": {"this_property": ["r²SCAN single point with electric field gradients, 2 runs (12 atoms): 15 s (432 k-points) and 34 s (896 k-points) on 16 vCPUs (Intel Xeon).", "r²SCAN single point (12 atoms, 432 k-points): 22 s on 16 vCPUs (Intel Xeon).", "Together these used 19 vCPU-minutes."]}}